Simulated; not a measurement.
{"formula": "AgCuSe3", "space_group": "C2/c", "property": "Bader charges", "method": {"name": "r²SCAN, with Bader's analysis of the density", "program": "our DFT code", "known_error": "In our tests on over 100 crystals, our DFT code's and VASP's mean charges of an element differed by 0.01 e in the median, and by about 0.3 e at most, in perchlorates, where our DFT code's match a calculation with all the electrons."}, "notes": ["Sites are numbered by element in the order of the structure's list, and are given only where an element's atoms differ by 0.05 e or more.", "A Bader charge is not an oxidation state: in a salt it's usually smaller, and in an alloy it also counts how the atoms share the space.", "Our own script averages the atoms' charges, and gives any maximum of the density on a bond between two like atoms of a non-metal or metalloid to those atoms.", "Electrons between the atoms, as in an electride, count as an atom's unless the density has a maximum there."], "structure": {"cell": {"a": 8.521, "b": 14.604, "c": 8.411, "beta": 120.08}, "sites": [["Ag", "4e", 0, -0.0064, 0.25], ["Ag", "4e", 0, 0.6455, 0.25], ["Cu", "8f", 0.1599, 0.3454, 0.3977], ["Se", "8f", 0.0345, 0.1208, 0.5081], ["Se", "8f", 0.0724, 0.275, 0.0677], ["Se", "8f", 0.1319, 0.4985, 0.9882]], "relaxed_in": "r²SCAN", "starting_structure": "a calculated one from the Alexandria database"}, "values": {"mean_charges_e": {"Ag": 0.4, "Cu": 0.44, "Se": -0.28}, "charges_of_unlike_sites_e": {"Se1": -0.3, "Se2": -0.29, "Se3": -0.25}, "mean_basin_volumes_Å3": {"Ag": 20.9, "Cu": 14.4, "Se": 26.0}}, "ground_state": {"method": "r²SCAN", "program": "our DFT code", "energy_above_hull_meV_per_atom": 112, "magnetic_order": "none"}, "run_times": {"this_property": ["Our DFT code, r²SCAN single point with Bader charges (20 atoms, 192 k-points): 49 s on 16 vCPUs (Intel Xeon)."]}}